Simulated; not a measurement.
{"formula": "Fe6Ge2C", "space_group": "P4/mmm", "property": "plasma frequency and Fermi velocity", "method": {"name": "r²SCAN", "program": "The DFT code and BoltzTraP2 26.3.1", "known_error": "In our tests on 28 metals, its plasma frequencies missed the measured ones by 13% in the median and were mostly too high, most of all in the magnets Fe and FeSn, at 1.7 and 2.6 times the measured."}, "notes": ["BoltzTraP2 interpolated the bands from 192 irreducible k-points. The sums over the Fermi surface are at 300 K, without spin–orbit coupling. The plasma frequency is Drude's, unscreened. All electrons are taken to have one mean free path λ, which isn't calculated. Correlations that make electrons heavier are left out.", "These are the figures of the magnetic order that is given, and can change much with that order.", "The remaining notes are on the crystal's structure and ground state.", "r²SCAN puts the magnetic metals Cr, Fe and Co too low in energy beside many of their compounds, so one that has been made can seem unstable, most of all where that element is among its competing phases.", "r²SCAN can give a metal moments that are too large, or that the real one lacks, and can choose the wrong order."], "caution": "The crystal's structure or ground state is in some doubt; see the notes after the results.", "structure": {"cell": {"a": 3.856, "c": 7.067}, "sites": [["Fe", "2e", 0, 0.5, 0.5], ["Fe", "2f", 0, 0.5, 0], ["Fe", "2g", 0, 0, 0.275], ["Ge", "2h", 0.5, 0.5, 0.259], ["C", "1a", 0, 0, 0]], "relaxed_in": "r²SCAN", "starting_structure": "a calculated one from the Alexandria database"}, "values": {"plasma_frequency_eV": 2.78, "rms_fermi_velocity_1e5_m_per_s": 2.77, "resistivity_times_mean_free_path_1e-16_ohm_m2": 18.9, "lowest_plasma_frequency_eV": 1.98, "highest_plasma_frequency_eV": 3.1, "resistivity_times_mean_free_path_along_best_axis_1e-16_ohm_m2": 15.3, "resistivity_times_mean_free_path_along_worst_axis_1e-16_ohm_m2": 35.1, "spin_polarisation_of_current_percent": 11}, "ground_state": {"method": "r²SCAN", "program": "dft", "energy_above_hull_meV_per_atom": 155, "magnetic_order": "ferrimagnetic", "kind_of_order_is_decided_in_this_method": false}, "notes_on_the_results": {"notes": ["The plasma frequency is 3.10 eV in the ab plane and 1.98 along c, with a root mean square of 2.78.", "The resistivity times λ is 15.3 × 10⁻¹⁶ Ω m² in the ab plane and 35.1 along c, with a harmonic mean of 18.9.", "The mean plasma frequency is 2.07 eV for the majority spin and 1.86 eV for the minority spin, which add in squares. In these sums the two spins have 0.26 and 0.19 states per eV and atom, with root-mean-square velocities of 2.69 and 2.87 × 10⁵ m/s. With one relaxation time, the current's spin polarisation is 11%, in favour of the majority spin.", "The remaining notes are on the crystal's structure and ground state.", "The magnetic order is undecided, since the lowest states are too close to rank with confidence."]}, "run_times": {"this_property": ["r²SCAN single point with band energies, 3 runs (9 atoms, 810 k-points, spin-polarised): from 9 s (bands at 84 k-points) to 28 s (bands at 320 k-points) on 16 vCPUs, summing to 50 s.", "BoltzTraP2, band interpolation and Boltzmann transport, 2 runs (9 atoms, 11 bands): 5 s (84 irreducible k-points) and 7 s (192 irreducible k-points) on 4 vCPUs (Intel Xeon).", "Together these used 14 vCPU-minutes."]}}